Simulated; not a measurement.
{"formula": "Cs2LaU3O12", "space_group": "R-3m", "property": "magnetic ground state among collinear orders", "method": {"name": "r²SCAN", "program": "dft", "known_error": "On oxides and halides that come out as metals without a U in our tests, it told rightly whether a magnet has a net moment or is an antiferromagnet in 25 of 44, and gave moments to 32 of 38 that have no magnetic order. Its competing phases and elements may have used any of our builds. Put on one zero, their energies agreed within 0.13 meV per atom in nine of ten, but about one magnetic run in fifty ended in another state."}, "notes": ["The moments are spins alone, and a site's is that within a sphere whose radius is about 0.4 of its atom's shortest bond.", "A label such as O1 counts that element's sites, in the structure's order.", "The values with spin–orbit coupling rest on a further run, with no atom moved and the spins started along c. All the others leave it out.", "Without a U, r²SCAN can turn an insulating oxide or halide with moments into a metal.", "r²SCAN can give a metal moments that are too large, or that the real one lacks, and can choose the wrong order."], "caution": "Some of these results are doubtful; see the notes after them.", "structure": {"cell": {"a": 8.127, "c": 19.088}, "sites": [["Cs", "6c", 0, 0, 0.3844], ["La", "3a", 0, 0, 0], ["U", "9d", 0.5, 0, 0.5], ["O", "18h", 0.1258, 0.8742, 0.176], ["O", "18h", 0.1469, 0.8531, 0.9344]], "relaxed_in": "r²SCAN", "starting_structure": "a calculated one from the Alexandria database"}, "values": {"magnetic_order": "ferromagnetic", "kind_of_order_is_decided_in_this_method": false, "net_moment_μB_per_formula_unit": 0.98, "magnetisation_T": 0.031, "site_moments_μB": {"O1": 0.07, "O2": 0.07}, "spin_polarisation_at_fermi_level_percent": -74, "with_spin_orbit": {"net_spin_moment_μB_per_formula_unit": 0.0}, "without_it_on_the_same_k_points": {"net_spin_moment_μB_per_formula_unit": 0.96}, "list_of_orders": [{"order": "parallel spins", "energy_meV_per_magnetic_atom": 0}, {"order": "no moments", "energy_meV_per_magnetic_atom": 0.9}]}, "ground_state": {"method": "r²SCAN", "program": "dft", "energy_above_hull_meV_per_atom": 81}, "notes_on_the_results": {"notes": ["By their coarse meshes of k-points, the list's energies can be several meV off.", "The polarisation is averaged over about 0.1 eV, and is negative since it favours the minority spin.", "The magnetic order is undecided, since the lowest states are too close to rank with confidence. One of them has no moments, and the values are for another.", "No state is clearly lower than this one, of those found from eight collinear starts. The list's distances and energies, per O, are from rougher runs with fewer k-points, on the structure relaxed from parallel spins. With the full k-points, and relaxed only where that promised a gain, the best other state lies 1.0 meV per O higher. One rougher run, whose opposed spins are slight within the atomic spheres, ended level with parallel spins, and isn't counted among the other states.", "The ground state's Fermi level lies about 0.2 eV below a gap of about 2.1 eV, with 1 hole between them for every 18 atoms. The majority spin has a gap of 2.27 eV, with the Fermi level within 0.05 eV of its lower edge.", "Its states at the Fermi level have no value with spin–orbit coupling, since the ground state and the further runs with it and without it don't all have the same net moment, which may or may not be the coupling's doing.", "The moments vanish in a run with spin–orbit coupling, so the magnetic order that is given may exist only without it."]}}